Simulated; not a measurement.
{"series": "Knocking Hf, kicked with one shared ligand, off amorphous HfO₂ with 6.7 OH per nm², along the normal, after a modification (OH replaced by Cl)", "what_changes": "the coverage, and with it the site", "about": "These values are gathered from the members' own records, and the series may have further members that aren't given here. A pair of members is compared in the methods that have both. The methods disagree on it if two put it in opposite orders, each by more than any stated margin, and it's otherwise too close to tell if one is within that margin. Signs are counted likewise. A percentage is null where the mean size is within the margin. Agreement between methods doesn't show that they're right.", "quantities": [{"quantity": "the least kick that takes it off, in eV", "methods_and_checks": ["Molecular dynamics in r²SCAN in VASP, on few k-points, with each threshold found to within 3%. Where surfaces are compared, each has one site, chosen for its few bonds to the host, and beside a foreign atom if any is. It needn't be the easiest site. A group's atoms all get the same velocity, and the threshold for a recoil of just one of them could be quite different. A sample was searched again in other functionals. Three thresholds in r²SCAN were checked against electron-beam damage. A threshold's largest part is the energy to free an atom, which was checked by 24 elements' cohesive energies, without zero-point or spin–orbit terms. In r²SCAN those are a mean of 0.36 eV (6%) off, and the differences between elements 0.51 eV (25%), of which 94% have the right sign. The three thresholds meet the marks that were set beforehand, and those differences miss theirs, of 20%. Neither check has a surface of this sort, so it's unchecked."], "members": [{"member": "2 in the cell, or 1.7 per nm²: HfCl from atom 82, with 7 bonds to Hf and O", "note": "HfCl(OH)₃ leaves. Its own record lists doubts.", "r²SCAN": 13.1}, {"member": "4 in the cell, or 3.3 per nm²: HfCl from atom 80, with 7 bonds to Cl, Hf and O", "note": "HfCl₂(OH)₂ leaves. Its own record lists doubts.", "r²SCAN": 13.9}, {"member": "6 in the cell, or 5.0 per nm²: HfCl from atom 80, with 7 bonds to Cl, Hf and O", "note": "HfCl₃(OH) leaves. Its own record lists doubts.", "r²SCAN": 12.7}, {"member": "8 in the cell, or 6.7 per nm²: HfCl from atom 80, with 7 bonds to Cl, Hf and O", "note": "HfCl₄ leaves. Its own record lists doubts.", "r²SCAN": 15.2}]}, {"quantity": "the frozen removal energy, in eV", "methods_and_checks": ["In VASP, on few k-points. The energy to take the kicked atoms far away with every atom frozen, theirs and the slab's, as single points on the r²SCAN structure. The slab and the free atoms are each neutral, and each the lowest that a few starting spins led to. The other methods start from r²SCAN's electronic states, and only rVV10 has long-range dispersion. Nothing relaxes, so it's more than a desorption energy. It can't be measured."], "members": [{"member": "2 in the cell, or 1.7 per nm²: HfCl from atom 82, with 7 bonds to Hf and O", "note": "Its own record lists doubts.", "r²SCAN": 22.0, "r²SCAN+rVV10": 22.45, "PBEsol": 21.75, "RPBE": 19.16, "HSE06": 22.05}, {"member": "4 in the cell, or 3.3 per nm²: HfCl from atom 80, with 7 bonds to Cl, Hf and O", "note": "Its own record lists doubts.", "r²SCAN": 20.99, "r²SCAN+rVV10": 21.45, "PBEsol": 20.8, "RPBE": 18.29, "HSE06": 20.96}, {"member": "6 in the cell, or 5.0 per nm²: HfCl from atom 80, with 7 bonds to Cl, Hf and O", "note": "Its own record lists doubts.", "r²SCAN": 20.57, "r²SCAN+rVV10": 21.04, "PBEsol": 20.43, "RPBE": 17.79, "HSE06": 20.71}, {"member": "8 in the cell, or 6.7 per nm²: HfCl from atom 80, with 7 bonds to Cl, Hf and O", "note": "Its own record lists doubts.", "r²SCAN": 19.06, "r²SCAN+rVV10": 19.53, "PBEsol": 18.96, "RPBE": 16.47, "HSE06": 19.07}], "agreement": {"margin": 0.1, "all methods": {"on_each_member's_sign": {"agree": 4, "disagree": 0}, "on_each_pair's_order": {"agree": 6, "disagree": 0}}, "r²SCAN+rVV10 against r²SCAN": {"on_each_member's_sign": {"agree": 4, "disagree": 0}, "on_each_pair's_order": {"agree": 6, "disagree": 0}, "mean_difference": 0.463, "mean_absolute_difference_as_percent_of_the_mean_size": 2.2, "mean_absolute_difference_in_changes_between_members_as_percent_of_their_mean_size": 0.8}, "PBEsol against r²SCAN": {"on_each_member's_sign": {"agree": 4, "disagree": 0}, "on_each_pair's_order": {"agree": 6, "disagree": 0}, "mean_difference": -0.17, "mean_absolute_difference_as_percent_of_the_mean_size": 0.8, "mean_absolute_difference_in_changes_between_members_as_percent_of_their_mean_size": 5.4}, "RPBE against r²SCAN": {"on_each_member's_sign": {"agree": 4, "disagree": 0}, "on_each_pair's_order": {"agree": 6, "disagree": 0}, "mean_difference": -2.73, "mean_absolute_difference_as_percent_of_the_mean_size": 13.2, "mean_absolute_difference_in_changes_between_members_as_percent_of_their_mean_size": 9.0}, "HSE06 against r²SCAN": {"on_each_member's_sign": {"agree": 4, "disagree": 0}, "on_each_pair's_order": {"agree": 6, "disagree": 0}, "mean_difference": 0.0425, "mean_absolute_difference_as_percent_of_the_mean_size": 0.3, "mean_absolute_difference_in_changes_between_members_as_percent_of_their_mean_size": 6.0}}}]}